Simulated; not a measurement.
{"formula": "Ba2Rh2Cu", "space_group": "Immm", "property": "plasma frequency and Fermi velocity", "method": {"name": "r²SCAN", "program": "The DFT code and BoltzTraP2 26.3.1", "known_error": "In our tests on 28 metals, its plasma frequencies missed the measured ones by 13% in the median and were mostly too high, most of all in the magnets Fe and FeSn, at 1.7 and 2.6 times the measured."}, "notes": ["BoltzTraP2 interpolated the bands from 2084 irreducible k-points. The sums over the Fermi surface are at 300 K, without spin–orbit coupling. The plasma frequency is Drude's, unscreened. All electrons are taken to have one mean free path λ, which isn't calculated. Correlations that make electrons heavier are left out."], "structure": {"cell": {"a": 4.267, "b": 5.859, "c": 9.534}, "sites": [["Ba", "4i", 0, 0, 0.308], ["Rh", "4g", 0, 0.2345, 0], ["Cu", "2b", 0, 0.5, 0.5]], "relaxed_in": "r²SCAN", "starting_structure": "a calculated one from the Alexandria database"}, "values": {"plasma_frequency_eV": 3.17, "rms_fermi_velocity_1e5_m_per_s": 3.66, "resistivity_times_mean_free_path_1e-16_ohm_m2": 20.1, "lowest_plasma_frequency_eV": 1.85, "highest_plasma_frequency_eV": 3.75, "resistivity_times_mean_free_path_along_best_axis_1e-16_ohm_m2": 13.5, "resistivity_times_mean_free_path_along_worst_axis_1e-16_ohm_m2": 53.0}, "ground_state": {"method": "r²SCAN", "program": "dft", "energy_above_hull_meV_per_atom": 41, "magnetic_order": "none"}, "notes_on_the_results": {"notes": ["The plasma frequency is 3.75 eV along b, 3.55 along a and 1.85 along c, with a root mean square of 3.17. On their own k-mesh, these sums have 0.68 states per eV and atom at the Fermi level.", "The resistivity times λ is 13.5 × 10⁻¹⁶ Ω m² along a, 17.9 along b and 53.0 along c, with a harmonic mean of 20.1."]}, "run_times": {"this_property": ["r²SCAN single point with band energies, 5 runs (5 atoms, 432 k-points): from 19 s (bands at 112 k-points) to 35 s (bands at 320 k-points) on 4 vCPUs (AMD EPYC), summing to 2.5 min.", "r²SCAN single point with band energies, 3 runs (5 atoms, 432 k-points): from 12 s to 16 s (both of those: bands at 1,042 k-points) on 16 vCPUs (AMD EPYC), summing to 41 s.", "BoltzTraP2, band interpolation and Boltzmann transport, 4 runs (5 atoms, 6 bands): from 5 s (112 irreducible k-points) to 29 s (2,084 irreducible k-points) on 4 vCPUs (AMD EPYC), summing to 47 s.", "Together these used 24 vCPU-minutes."]}}